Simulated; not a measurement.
{"formula": "La5Ti4O15", "space_group": "P-3c1", "property": "surface energy and work function", "of": {"face": "(0 0 0 1)", "termination": "La, with 3 O at 0.37 Å beneath it as cut"}, "method": {"name": "r²SCAN on a slab", "program": "dft", "known_error": "In our r²SCAN tests on four faces of Fe and Ni, work functions were 0.25 to 1.0 eV too low, and Fe's mean surface energy matched measurement; other magnets' are untested."}, "notes": ["The slab was started in the crystal's magnetic order, and no other was tried at the face.", "The surface stress is rough: in our test on one face of a metal, it went from 0.8 to 1.9 N/m with the mesh and the thickness.", "The cut breaks 22.7 La–O (2.53 Å) bonds per nm², for the two new faces together.", "The slab's atoms weren't shaken in DFT, so any distortion that orders the orbitals at the face may have been missed. In our tests with a U on six faces whose ions have a choice of orbitals, shaking lowered two surface energies, by 12 and 23%.", "The slab is bare and stoichiometric. A learned potential (PET-OMat) chose its cut and starting positions, from which r²SCAN relaxed it, with its middle held. A reconstruction may have been missed, and no other thickness was tried.", "The remaining notes are on the crystal's structure and ground state.", "A real form can lie above another if it is made at high pressure or temperature. DFT can also misrank two forms, as r²SCAN puts rutile above anatase, and hcp Co above bcc.", "Without a U, r²SCAN can turn an insulating oxide or halide with moments into a metal.", "r²SCAN can give a metal moments that are too large, or that the real one lacks, and can choose the wrong order."], "caution": "Some of these results are doubtful; see the notes after them.", "values": {"surface_energy_J_per_m2": null, "work_function_eV": 1.96, "tensile_surface_stress_averaged_over_directions_N_per_m": -1.0, "outer_atoms_move_out_from_slab_middle_A": {"La": -0.31}}, "structure": {"cell": {"a": 5.526, "c": 22.25}, "sites": [["La", "2b", 0, 0, 0], ["La", "4d", "1/3", "2/3", 0.1087], ["La", "4d", "1/3", "2/3", 0.2865], ["Ti", "4c", 0, 0, 0.1581], ["Ti", "4d", "1/3", "2/3", 0.4489], ["O", "6e", 0.5, 0, 0], ["O", "12g", 0.1271, 0.3446, 0.1968], ["O", "12g", 0.1303, 0.3276, 0.9003]], "relaxed_in": "r²SCAN", "starting_structure": "a measured one from the Crystallography Open Database", "slab": {"atoms": 48, "thickness_A": 22.2, "surface_cell": {"a": 5.53, "b": 5.53, "gamma": 120.0}}}, "ground_state": {"method": "r²SCAN", "program": "dft", "energy_above_hull_meV_per_atom": 36, "magnetic_order": "ferromagnetic", "kind_of_order_is_decided_in_this_method": false}, "notes_on_the_results": {"notes": ["Relaxed in a learned potential, the crystal would itself distort in this face's cell. That may have lowered the surface energy by up to 0.16 J/m², so it isn't given as a value. The slab's free planes may have distorted too, so its other values are less sure.", "In r²SCAN+U (U = 1.4 eV on Ti) the crystal has a gap of 0.24 eV. Here it's relaxed and cut without the U, which our slabs keep only for closed shells, or for magnets with a clear gap. The slab's d or f electrons may still have settled in other orbitals than the crystal's, which isn't checked directly.", "The remaining notes are on the crystal's structure and ground state.", "Another structure of this formula, one built by analogy with a form of BaLa₄Ti₄O₁₅, in space group P-3c1 too but with its atoms arranged differently, lies 32 meV per atom below the crystal.", "The magnetic order is undecided, since the lowest states are too close to rank with confidence.", "The Ti ions lie on a symmetry axis and, by a rough count from the net moment, may have their d level partly filled, and no run started from a Jahn–Teller distortion that alternates from ion to ion. So r²SCAN could have missed a gap that needs such a distortion, or an order of the orbitals or charges.", "The ground state's Fermi level lies about 0.3 eV above a gap of about 3.1 eV, with 2 electrons between them for every 48 atoms. A functional without exact exchange, or a high symmetry, can spread out a carrier that the real crystal traps."]}, "run_times": {"this_property": ["The learned potential PET-OMat, first guess at the structure, which DFT may not use (48 atoms): 8 s on 4 vCPUs (AMD EPYC).", "The learned potential PET-OMat, screening and relaxations of candidate slabs, 6 runs: from 8 s (at most 96 atoms) to 17 min (at most 174 atoms, 8 faces) on 16 vCPUs (AMD EPYC), summing to 30 min.", "r²SCAN relaxation in a fixed cell (48 atoms, 49 k-points, spin-polarised, cell with vacuum, 8 steps): 77 s on 16 vCPUs (AMD EPYC).", "r²SCAN relaxation in a fixed cell, 3 runs (144 atoms, 14 k-points, spin-polarised, cell with vacuum): from 6.8 min (7 steps) to 14 min (8 steps) on 32 vCPUs (AMD EPYC), summing to 31 min.", "r²SCAN single point, 4 runs (48 atoms, spin-polarised): from 47 s (100 k-points, cell with vacuum) to 5.4 min (420 k-points) on 16 vCPUs (AMD EPYC), summing to 12 min.", "r²SCAN single point, 3 runs (144 atoms, 30 k-points, spin-polarised, cell with vacuum): 5.5 to 14 min each on 32 vCPUs (AMD EPYC), summing to 26 min.", "Together these used 42 vCPU-hours.", "These runs were for 4 cuts of its faces together."]}}